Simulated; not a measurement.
{"formula": "Li2NiO3", "space_group": "C2/m", "property": "spin–orbit splittings at the band edges", "method": {"name": "r²SCAN with spin–orbit coupling", "program": "dft", "known_error": "In our tests on 11 semiconductors with no atom heavier than tellurium, r²SCAN's split-off energies were typically 5% under the measured ones (in Carrier and Wei, arXiv:cond-mat/0403409), while its gaps are usually too narrow, and its spin splittings have had only one test against measurement (Sakano et al., arXiv:1205.3005)."}, "notes": ["The bands, and so the gap, were made self-consistent with spin–orbit coupling, with no atom moved.", "The crystal has an inversion, which with time reversal keeps every level twofold, so no band's spins are split.", "Coordinates of k are in the reciprocal axes of the conventional cell.", "The remaining notes are on the crystal's structure and ground state.", "In a compound of low-spin Fe, Co or Ni without moments, the gap in r²SCAN+U can be too wide as well as too narrow."], "values": {"r²SCAN_gap_without_the_coupling_eV": 1.52, "r²SCAN_gap_with_the_coupling_eV": 1.52, "valence_top_at": "near k = (0.33, 1, −0.29)", "conduction_bottom_at": "near k = (0.15, 1, 0.37)", "valence_spin_splitting_meV": 0, "valence_spin_splitting_coefficient_α_eV_Å": 0, "conduction_spin_splitting_meV": 0, "conduction_spin_splitting_coefficient_α_eV_Å": 0}, "structure": {"cell": {"a": 4.838, "b": 8.369, "c": 4.943, "beta": 109.28}, "sites": [["Li", "2a", 0, 0, 0], ["Li", "2d", 0, 0.5, 0.5], ["Li", "4g", 0, 0.3374, 0], ["Ni", "4h", 0, 0.1669, 0.5], ["O", "4i", 0.2185, 0, 0.725], ["O", "8j", 0.2469, 0.1787, 0.2781]], "relaxed_in": "r²SCAN+U (U = 2.4 eV on Ni)", "starting_structure": "a calculated one from the Materials Project"}, "ground_state": {"method": "r²SCAN+U", "program": "dft", "energy_above_hull_meV_per_atom": 0, "magnetic_order": "none"}, "notes_on_the_results": {"notes": ["Without the coupling, neither edge is a threefold level that lies clear of the other bands, so no split-off energy is given."]}, "run_times": {"this_property": ["r²SCAN single point, 2 runs (12 atoms): 9 s (96 k-points) and 9 s (448 k-points) on 4 vCPUs (AMD EPYC).", "r²SCAN single point with band energies (12 atoms, 96 k-points, bands at 187 k-points): 8 s on 16 vCPUs (AMD EPYC).", "r²SCAN single point with band energies, 2 runs (12 atoms, 96 k-points): 7 s (bands at 10 k-points) and 10 s (bands at 43 k-points) on 4 vCPUs (AMD EPYC).", "r²SCAN+SOC single point with band energies (12 atoms, 96 k-points, with a search for the band edges over many further k-points): 8 s on 16 vCPUs (AMD EPYC).", "Together these used 6.6 vCPU-minutes."]}}